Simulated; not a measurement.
{"formula": "RbSnI3", "space_group": "Pnma", "property": "orbital make-up of the electronic states", "method": {"name": "r²SCAN+rVV10, with Löwdin's projections of the states", "program": "our DFT code", "known_error": "In our tests on 61 crystals, our DFT code and VASP agreed within 0.05 eV on a centre and 1 point on a share nine times in ten, but another choice of orbitals often changes a share by 10 to 60% of itself, and typically moves a centre by 0.1 eV, or by 0.3 for an early metal's d and 0.7 for a metal's p."}, "notes": ["Our DFT code projects the states on free atoms' orbitals, made orthogonal by Löwdin's method, and our own script averages over energy, so counts and shares are approximate.", "A shell's centre is the mean energy of the middle 80% of its filled states, over all its element's atoms, and its marks are the means around their 10% and 90% points. Its count includes its share of the bonds, so a formally empty shell has one too.", "Energies are from the valence-band top, and states are counted down to −17 eV. A shell may have gaps between its marks, so its centre is a mean and needn't be a level. Weight in a distant band can pull a mark far out, and the centre too.", "The shares of the highest filled and the lowest empty state are means over any states that are degenerate with them. Those within 0.3 eV can differ, since a flatter band nearby can outweigh that state.", "The rest of the states lies in shells that aren't named, such as most elements' outer s, or in no orbital, as between the atoms. Most metals' empty p shells aren't projected on, so their neighbours' counts and shares take in part of that weight.", "These states are calculated without spin–orbit coupling, which would split I 5p, Rb 4p and Sn 5p.", "The remaining notes are on the crystal's structure and ground state.", "The gap of a halide in r²SCAN+rVV10 is typically 25 to 35% too narrow, by our tests.", "With spin–orbit coupling a gap in r²SCAN+rVV10 is usually too narrow, so it needn't be nearer the real one than the gap without."], "caution": "The crystal's structure or ground state is in some doubt; see the notes after the results.", "values": {"filled_shells": {"Rb 4p": {"electrons_per_atom": 6.0, "centre_eV": -10.77, "lower_mark_eV": -10.8, "upper_mark_eV": -10.7}, "Sn 5s": {"electrons_per_atom": 2.0, "centre_eV": -5.43, "lower_mark_eV": -7.7, "upper_mark_eV": -0.4}, "Sn 5p": {"electrons_per_atom": 1.7, "centre_eV": null, "lower_mark_eV": null, "upper_mark_eV": -1.9}, "I 5p": {"electrons_per_atom": 5.4, "centre_eV": -2.03, "lower_mark_eV": -3.6, "upper_mark_eV": -0.9}}, "shares_within_0.3_eV_of_the_valence_band_top_percent": {"I 5p": 74, "Sn 5s": 22, "Sn 5p": 2, "the rest": 2}, "shares_within_0.3_eV_of_the_conduction_band_bottom_percent": {"Sn 5p": 73, "I 5p": 15, "the rest": 12}, "shares_of_the_highest_filled_state_percent": {"I 5p": 75, "Sn 5s": 23, "Sn 5p": 1, "the rest": 1}, "shares_of_the_lowest_empty_state_percent": {"Sn 5p": 77, "I 5p": 10, "the rest": 13}}, "structure": {"cell": {"a": 10.176, "b": 4.698, "c": 17.258}, "sites": [["Rb", "4c", 0.0864, 0.25, 0.1715], ["Sn", "4c", 0.3403, 0.25, 0.9398], ["I", "4c", 0.1972, 0.25, 0.7883], ["I", "4c", 0.3395, 0.25, 0.5053], ["I", "4c", 0.4708, 0.25, 0.1203]], "relaxed_in": "r²SCAN+rVV10", "starting_structure": "a measured one from the Crystallography Open Database"}, "ground_state": {"method": "r²SCAN+rVV10", "program": "our DFT code", "energy_above_hull_meV_per_atom": 0, "magnetic_order": "none"}, "notes_on_the_results": {"notes": ["Part of Sn 5p lies far down, among the s bands, which pull its lower mark down to −11.2 eV, and can pull its centre too, which comes out at −3.68 eV, so neither is given as a value.", "The highest energy at which Rb 4p holds most of the states is −10.67 eV, and the next band begins 3.85 eV above that.", "The remaining notes are on the crystal's structure and ground state.", "Learned potentials relaxed some other structures of this formula and put them higher, and DFT didn't calculate them, so one may still be lower.", "The ground state's band edges weren't searched for again with spin–orbit coupling, so its gap with that may be too wide."]}, "run_times": {"this_property": ["Our DFT code, r²SCAN+rVV10 single point with density of states (20 atoms, 54 k-points, 288-point k-mesh for the density of states): 1.7 min on 16 vCPUs (AMD EPYC)."]}}